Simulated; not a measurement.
{"formula": "C19H15N2P", "space_group": "P-1", "property": "relaxed structure and formation energy", "method": {"name": "r²SCAN+rVV10", "program": "dft", "known_error": "On molecular and organic crystals with hydrogen in our tests, none with a Hubbard U, it put 14 formation energies 0.1 eV per atom below their measured enthalpies, and made volumes 5% too small, on average. Its competing phases and elements may have used any of our builds. Put on one zero, their energies agreed within 0.13 meV per atom in nine of ten, but about one magnetic run in fifty ended in another state."}, "notes": ["The hull is built from a list of measured and predicted phases of these elements, in the same method. Most of those were relaxed by a learned potential and then loosely by DFT, which in a few left the potential's cell as it was.", "The formation energy leaves out zero-point energy, which matters with so much hydrogen, and in our tests those of compounds rich in N–H bonds lay 0.06 to 0.19 eV per atom below their measured enthalpies.", "The cohesive energy is relative to free atoms, and not to free molecules.", "An organic compound can lie far above the hull and still keep, since its bonds change only over high barriers.", "The groups are judged by their atoms' distances, and leave out bonds to metals.", "A label such as C1 counts that element's sites, in the structure's order.", "The formation energy is relative to graphite, H₂ molecules, black P (measured enthalpies usually start from red P or else from white P, which lies higher) and N₂ molecules.", "Our list of phases has no other structure of this formula, so none was compared.", "In a crystal of molecules, the gap in r²SCAN+rVV10 was typically 35 to 45% narrower than by G₀W₀ in our tests."], "structure": {"cell": {"a": 8.323, "b": 9.417, "c": 10.979, "alpha": 94.49, "beta": 111.46, "gamma": 107.1}, "sites": [["C", "2i", -0.0031, 0.2767, 0.4495], ["C", "2i", 0.0299, 0.181, 0.6494], ["C", "2i", 0.0422, 0.4683, 0.1624], ["C", "2i", 0.0641, 0.8373, 0.487], ["C", "2i", 0.0733, 0.8009, 0.9262], ["C", "2i", 0.1019, 0.6627, 0.9199], ["C", "2i", 0.0984, 0.1911, 0.1493], ["C", "2i", 0.1481, 0.4062, 0.5204], ["C", "2i", 0.1841, 0.3119, 0.7226], ["C", "2i", 0.2126, 0.4601, 0.2382], ["C", "2i", 0.2432, 0.322, 0.232], ["C", "2i", 0.2474, 0.4275, 0.6585], ["C", "2i", 0.2797, 0.3261, 0.8615], ["C", "2i", 0.3924, 0.0271, 0.3425], ["C", "2i", 0.3898, 0.8802, 0.3125], ["C", "2i", 0.4509, 0.0396, 0.8282], ["C", "2i", 0.4519, 0.8933, 0.8002], ["C", "2i", 0.4704, 0.1414, 0.2861], ["C", "2i", 0.4698, 0.8471, 0.2279], ["H", "2i", 0.0118, 0.9053, 0.2977], ["H", "2i", 0.022, 0.5768, 0.1665], ["H", "2i", 0.0754, 0.7351, 0.6574], ["H", "2i", 0.1197, 0.0831, 0.1418], ["H", "2i", 0.1848, 0.9028, 0.9916], ["H", "2i", 0.1823, 0.9385, 0.5442], ["H", "2i", 0.1911, 0.4936, 0.4692], ["H", "2i", 0.235, 0.6563, 0.9796], ["H", "2i", 0.3244, 0.5614, 0.3043], ["H", "2i", 0.3285, 0.7935, 0.3577], ["H", "2i", 0.3359, 0.0543, 0.4124], ["H", "2i", 0.3894, 0.0659, 0.8946], ["H", "2i", 0.3905, 0.8055, 0.8445], ["H", "2i", 0.4606, 0.5668, 0.8314], ["H", "2i", 0.47, 0.7332, 0.2054], ["P", "2i", 0.4738, 0.3297, 0.3411], ["N", "2i", 0.3619, 0.3378, 0.975], ["N", "2i", 0.4003, 0.5549, 0.7301]], "relaxed_in": "r²SCAN+rVV10", "before_relaxation": {"source": "a measured one from the Crystallography Open Database", "space_group": "P-1", "cell": {"a": 8.533, "b": 9.507, "c": 11.274, "alpha": 94.11, "beta": 111.89, "gamma": 107.42}, "sites": [["C", "2i", 0.0029, 0.2771, 0.4572], ["C", "2i", 0.0324, 0.1838, 0.6522], ["C", "2i", 0.0378, 0.4631, 0.163], ["C", "2i", 0.0603, 0.8332, 0.4808], ["C", "2i", 0.0676, 0.8014, 0.9261], ["C", "2i", 0.0998, 0.6678, 0.9187], ["C", "2i", 0.1025, 0.1945, 0.148], ["C", "2i", 0.1549, 0.4035, 0.5258], ["C", "2i", 0.1879, 0.3112, 0.7234], ["C", "2i", 0.2064, 0.4587, 0.2376], ["C", "2i", 0.2423, 0.3253, 0.2308], ["C", "2i", 0.2532, 0.4236, 0.6611], ["C", "2i", 0.2841, 0.3244, 0.8614], ["C", "2i", 0.3955, 0.0356, 0.3426], ["C", "2i", 0.3952, 0.891, 0.3142], ["C", "2i", 0.4522, 0.0281, 0.8233], ["C", "2i", 0.4547, 0.8836, 0.797], ["C", "2i", 0.4693, 0.1499, 0.2867], ["C", "2i", 0.4726, 0.8593, 0.2321], ["H", "2i", 0.009, 0.891, 0.3042], ["H", "2i", 0.0163, 0.5553, 0.1678], ["H", "2i", 0.0599, 0.7345, 0.6345], ["H", "2i", 0.1237, 0.1022, 0.1423], ["H", "2i", 0.1618, 0.8908, 0.982], ["H", "2i", 0.1656, 0.919, 0.5292], ["H", "2i", 0.1936, 0.4778, 0.4808], ["H", "2i", 0.216, 0.6653, 0.9694], ["H", "2i", 0.2994, 0.5482, 0.2944], ["H", "2i", 0.3419, 0.8138, 0.3511], ["H", "2i", 0.3449, 0.0574, 0.4007], ["H", "2i", 0.3989, 0.0498, 0.8794], ["H", "2i", 0.4046, 0.8076, 0.8362], ["H", "2i", 0.4467, 0.5703, 0.8171], ["H", "2i", 0.4744, 0.7608, 0.2138], ["P", "2i", 0.4705, 0.3367, 0.3388], ["N", "2i", 0.3642, 0.335, 0.9716], ["N", "2i", 0.4085, 0.5488, 0.7316]]}}, "values": {"formation_energy_eV_per_atom": 0.036, "energy_above_hull_meV_per_atom": 214, "cohesive_energy_eV_per_atom": 5.23, "band_gap_eV": 2.94, "gap_is_direct": false, "least_direct_gap_eV": 2.98, "density_g_per_cm3": 1.34, "volume_Å3_per_atom": 10.12, "magnetic_order": "none", "covalent_groups_of_non_metals_per_formula_unit": {"C19H15N2P": 1}, "dimensions_of_bonding": 0, "is_polar": false, "nearest_neighbours_Å": {"H–N": 1.02, "C–H": 1.08, "C–N": 1.16, "C–C": 1.38, "P–N": 1.72}, "neighbours": {"C1, C2, C3, C4, C5, C6, C7, C8, C10, C14, C15, C16, C17 and C19": "1 H at 1.08 to 1.09 Å and 2 C at 1.38 to 1.40 Å (C–C–C 119 to 121°)", "C9": "3 C (1 at 1.40, 1 at 1.41 and 1 at 1.42 Å)", "C11 and C18": "2 C at 1.39 to 1.40 Å (119° apart) and 1 P at 1.82 to 1.83 Å", "C12": "1 N at 1.38 Å and 2 C at 1.40 and 1.42 Å", "C13": "1 N at 1.16 Å and 1 C at 1.41 Å (N–C–C 178°)", "H1, H2, H3, H4, H5, H6, H7, H8, H9, H10, H11, H12, H13 and H15": "1 C at 1.08 to 1.09 Å", "H14": "1 N at 1.02 Å, facing 1 N at 2.03 Å (N–H···N 159°)", "P": "1 N at 1.72 Å and 2 C at 1.82 and 1.83 Å", "N1": "1 C at 1.16 Å", "N2": "1 H at 1.02 Å, 1 C at 1.38 Å and 1 P at 1.72 Å (C–N–P 124°)"}, "lowest_mixture_of_other_formulas": [{"formula": "CH4", "space_group": "I-43m", "share_of_atoms": 0.473, "formation_energy_eV_per_atom": -0.258, "structure_is_from": "the Materials Project"}, {"formula": "C", "share_of_atoms": 0.419}, {"formula": "PN2H", "space_group": "P2_12_12_1", "share_of_atoms": 0.108, "formation_energy_eV_per_atom": -0.521, "structure_is_from": "the Materials Project"}], "energy_above_that_mixture_meV_per_atom": 214}, "measured": ["Measured at 140 K: a = 8.533 Å, b = 9.507 Å, c = 11.274 Å, α = 94.11°, β = 111.89° and γ = 107.42° (Inorganic Chemistry, 2003; COD 4313411). The relaxed volume is 5.5% smaller. In the measured cell, the relaxed fractional coordinates put every atom but H within 0.13 Å of its measured place, and every H within 0.28 Å. A measured place of H is often rough, above all where it was found with X-rays, which hardly see H and put it too near the atom that it is bonded to."], "notes_on_the_results": {"notes": ["DFT reaches this structure both by itself and after a learned potential has taken the relaxation's first steps. No distortion of lower symmetry was looked for, except any that an order of spins or orbitals brings, so the crystal may be unstable against one.", "Its volume ends 6% smaller than in the measured structure from which it began. The calculation leaves out thermal and zero-point expansion.", "The strongest bonds, judged by their lengths, form separate C₁₉H₁₅PN₂ groups, and the shortest contact between those is H–N at 2.03 Å. Between atoms other than H it is N–N at 3.01 Å.", "No moments survive from a start with parallel spins.", "The band gap is indirect, from Γ to the zone-boundary point k = (0.5, 0, 0). The least direct gap lies at a point near k = (0.35, −0.05, 0.15). Here k is in the reciprocal axes of the conventional cell."]}, "run_times": {"relaxation_and_ground_state": ["The learned potential PET-MAD, first guess at the structure, which DFT may not use (74 atoms): 49 s on 4 vCPUs (AMD EPYC).", "r²SCAN+rVV10 single point, 2 runs (74 atoms, 12 k-points, spin-polarised): 13 to 18 s each on 16 vCPUs.", "r²SCAN+rVV10 relaxation, 3 runs (74 atoms): from 26 s (12 k-points, 9 steps) to 33 s (12 k-points, 12 steps) on 16 vCPUs, summing to 85 s.", "r²SCAN+rVV10 single point with band energies, 3 runs (74 atoms, 12 k-points): from 11 s (bands at 15 k-points) to 75 s (bands at 69 k-points) on 16 vCPUs, summing to 1.8 min.", "Together these used 62 vCPU-minutes."]}}